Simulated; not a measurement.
{"film": "Mo", "face": "Mo(110)", "precursor": "Mo(CH2CHCH2)Cp(CO)2", "co_reactants": ["H2"], "abbreviations": {"CpH": "cyclopentadiene, C5H6", "Cp": "cyclopentadienyl, C5H5"}, "about": "A calculated cycle of thermal atomic layer deposition (ALD), in growth on one face of the film itself, so it says nothing of nucleation on another material. Its values are calculated, and use a measurement only where they say so. The precursor and the process may never have been tried, and volatility wasn't calculated. * marks an adsorbed species, (g) a gas and (s) a solid. Formulas show which atoms are joined, and no multiple bonds.", "caveat": "In rev-vdW-DF2's tests of this slab with Cl, CO and an adatom, a finer k-mesh than the energies' moved an energy of adsorption by up to 0.03 eV (1.5%), a wider cell (where the site was the same) by 0.02 eV (0.8%), and more held layers by 0.02 eV (0.9%), where the percentages are of those energies' mean size. ", "series": ["Thermal ALD on Mo(110) with H2, in which the metal's precursor changes", "Thermal ALD on Mo(110) from Mo(CH2CHCH2)Cp(CO)2, in which the co-reactant changes", "Thermal ALD from Mo(CH2CHCH2)Cp(CO)2 and H2, in which the film or its face changes"], "conditions": "Mo(CH2CHCH2)Cp(CO)2 at 10 Pa for 2 s, then H2 at 100 Pa for 10 s, each followed by 5 s in vacuum.", "method": {"slab": "The slab was cut from the crystal at rev-vdW-DF2's lattice (a = 3.149 Å), and is 6.7 Å thick, with its lowest 50% of atoms held.", "dft": "Plane-wave PAW DFT in our DFT code. Each adsorbed fragment and each step was calculated alone on a slab about 11 to 14 Å wide. Learned potentials proposed poses and paths, and rev-vdW-DF2 gave the structures and the adsorbates' harmonic vibrations. r²SCAN+rVV10, optB88-vdW and RPBE are single points on those. optB88-vdW is close kin to rev-vdW-DF2, so their agreement shows little. RPBE has no dispersion, and can leave a molecule unbound on those structures, which acts as a false barrier to its landing, so its kinetics means little for bulky precursors.", "network": "The steps were listed by rule: the loss of each ligand, the scissions of small fragments, chosen transfers of H and of ligands, and the ways to volatile products. A step outside that list may be faster. A metal complex or silane that any of our cycles doses is taken only in the pose in which it lands, even where a step makes it on the face. Some have a form that is lower by 0.2 to about 2 eV, so such a step can be far too slow. A larger ligand breaks down only by the one or two routes that a rough search with the learned potential PET-MAD found easiest, and takes H in one order. That choice matters: for one Ru precursor, adding other cycles' carbon fragments cut the growth 7 to 600 times, and the precursor's own deposition thousands of times.", "rates": "Harmonic transition-state theory, on the adsorbates' own modes less a saddle's lowest, with those under 50 cm⁻¹ raised to that, and ideal gases with their full entropy. There's no tunnelling, and equivalent paths count once. Diffusion and a molecule's landing in its adsorbed state are assumed to have no barrier. An atom joins or leaves a solid, with no barrier, as a bare adatom. On a flat face a lone one usually lies well above the solid, so the last ligand may leave more easily at a real step or island. A metal atom can also do so with one of the face's O, as at a kink, and in a further run with one halogen. Either can give etching, which may or may not be real. Where DFT's layers of a compound film's own elements, or of Al or Zn, gather into islands, atoms also pass straight between those and the solids, which can speed etching as well as growth, though a step's values are a lone adatom's. Other atoms first have to leave theirs.", "simulation": "Our own mean-field rate equations, with 15 sites a nm² and nothing fitted to measurements, ran from the clean face for up to 100 cycles. Residues can go on building up for thousands, so even a growth that isn't marked as still changing may later fall, or stop. By-products never return, one with a metal, Si or B but no C or H leaves no faster than its vapour pressure in that functional allows (where it isn't also a reactant, and the calculated solids and 100 Pa of O2 can make it up; RPBE's is often many powers of ten above the others', and can give false etching), and the face keeps its structure. In a cycle, residues stay on top and block the face, and a solid that their chemical potentials favour is only noted. The precursor was also run by itself, on the steps that all its cycles on this face share, and once more with its metal's carbides, nitrides, oxides and phosphides free to grow and one atomic layer of the film within reach. Any carbon of its own can also become graphite, with no barrier, in a third such run, and in no other. In those three its own O, and its N except on a nitride, are crowded as its other fragments are. No other solid has a surface of its own, so the model can miss the growth of an oxide that ends a real window. The cycles ended sooner only where they repeated exactly, or were very slow to integrate. Any others are marked as still changing if their deposit varied by over 5% plus 0.005 atoms a nm² in the last 30, unless they swing. A swing's mean can depend on the time steps. Bare foreign adatoms that are under 1e-20 a site name no solid, unless the face also holds islands of them, or bare carbon chains.", "crowding": "A fragment's binding weakens as in DFT's layers of it, or of one with the same two or more atoms other than H, and steeply beyond the densest, which a small cell can make too sharp for a large ligand. Any other, and NH3, is raised by the layer's spreading pressure times its van der Waals footprint, and if it's volatile by at most its binding. Any attraction in DFT's layers is left out, unless single atoms gather into islands. A gas with a calculated vapour pressure counts as volatile above 1e-4 Pa, a sharp switch that can itself start or stop the growth. Only this cycle's own layers lend their curves, so another cycle on this face may crowd the same fragment differently. A molecule that may lie on top of the layer takes almost no room, so one that evaporates slowly can pile up past a layer. A metal complex's saddle is raised as its reactants are, and any other by the mean of its two sides. There are no hydrogen bonds between unlike species, so NH3 and H2O are hindered too much. In 5678 of our rev-vdW-DF2 calculations of a fragment or a saddle in a layer of another, made after this rule was chosen, the mean rise was 0.52 eV, and 0.80 eV by this rule, whose mean error was 0.50 eV (77% of the rises' mean size). 40% of those layers were of O, CO, Cl or F, and 75% on pure metals. A full layer can jam, since a step's products need their whole size in it, which can give a false lack of growth. Growth can be very sensitive to those sizes: making one residue 7% smaller cut one cycle's a hundredfold, and giving fragments that differ only in H their own sizes, in place of one, moved some onsets by over 200 K, in several functionals alike. The model also assumes that H crowds only H, that bare metal atoms crowd only each other, that a co-reactant's own O, N, halogen, Si, B, Al or Zn species crowd only each other (but for O beside a halide or oxide precursor), and that all the rest crowd each other. In DFT's layers those groups do crowd each other. The assumption stands in for a real layer's defects and for reactions on top of it, so the groups' amounts can add up to more than a real face holds. One further run has a single group. Where a layer was calculated in two cells, and its lone fragment binds more strongly in the wider one than in the narrower, that gain is left out, as is any smaller repulsion."}, "checks_against_measurements": ["This model missed our pass mark against published processes (70% of each outcome right, and temperatures within 50 K, better than guessing their median and 75% in order). So did an earlier version, whose cases guided its changes. It ran at its own doses, on flat faces, and is fitted to no case, but wasn't built blind to any. Growth counted, self-limited or not, at any temperature that the paper tried, unless one foreign solid stayed favoured. The figures are rev-vdW-DF2's. Its new cases are too few for a pass. Of 6 processes that grew the metal, it grew it in 3, but all of those are just old cases with one more dose. In 6 that grew an oxide or a nitride, it grew no metal, but nothing else either. For 7 precursors, its temperatures of decomposition were a mean 219 K from the published ones (42% of the absolute temperature; +162 K with its sign), or 120 K (23%; +40 K) if their carbon can become graphite, against 85 K for guessing their median. Many of the published ones are only upper bounds, and one is disputed. On the old cases, which are no test of the changes, it grew the metal in 19 of the 24 that did (RPBE in 4, and rev-vdW-DF2 in 2 if every adsorbate crowds every other), and wrongly in 3 of the 11 that didn't. It was off by 78 K (16%; +58 K) in 18 lowest reported temperatures of growth, against 47 K for guessing, and by 267 K (50%; +255 K) in 8 of decomposition, or 126 K (24%; +37 K) with graphite, against 86 K. Temperatures outside 50 to 650 °C count as those ends, and without graphite 9 of the 15 precursors didn't decompose below 650 °C. Most of the processes that grew the metal burn the ligands of Ru, Rh or Ir, and none confirms the model's growth from a chloride, or of a silicide or an aluminide.", "Against the tabulated enthalpies of 26 whole reactions of 12 precursors (halides, carbonyls and RuO₄), for each molecule of precursor, the mean absolute error was 1.57 eV (47% of the mean size) in rev-vdW-DF2, 1.59 (47%) in r²SCAN+rVV10, 1.94 (57%) in optB88-vdW and 1.76 (52%) in RPBE. Every one was too far uphill in every method, so the methods' spread doesn't show this error. VASP repeated three of them in all but RPBE, and was a further 0.05 to 0.36 eV uphill (2% to 13% of the error). In rev-vdW-DF2, 93 differences between them of over 0.3 eV (5.1 on average) were 15% off, and 95% had the right sign. So rev-vdW-DF2 missed our pass mark (0.5 eV and 15%). For 3 that burn two precursors' ligands, the mean absolute error was 5.53 eV (8.9% of the mean size) in rev-vdW-DF2, 4.46 (7.1%) in r²SCAN+rVV10, 5.67 (9.1%) in optB88-vdW and 4.88 (7.8%) in RPBE. So rev-vdW-DF2 missed our pass mark (the same).", "Against 15 barriers of small molecules on Ru, Rh, Ir and NiAl, derived from measurements (three are those of functionals that match molecular beams, one of them RPBE), the mean absolute error was 0.41 eV (46% of the mean size) in rev-vdW-DF2, 0.50 (55%) in r²SCAN+rVV10, 0.35 (39%) in optB88-vdW and 0.16 (18%) in RPBE. On average rev-vdW-DF2 put the 7 from the gas 0.56 eV (77%) too low, the 5 splittings on the surface 0.29 eV (31%) too low and the 3 recombinations 0.28 eV (22%) too high. In rev-vdW-DF2, 29 differences between them of over 0.2 eV (0.87 on average) were 58% off, and 86% had the right sign. So rev-vdW-DF2 missed our pass mark (0.2 eV and 25%, with differences under 50% off and 85% right in sign). RPBE met it. Trends between faces are barely tested. No measured case had a halogen, a precursor or a large ligand, or was on Mo or a silicide.", "Against 9 binding energies of H, O and small molecules on Ru, Rh and Ir, derived from measurements, the mean absolute error was 0.33 eV (29% of the mean size) in rev-vdW-DF2, 0.49 (43%) in r²SCAN+rVV10, 0.33 (29%) in optB88-vdW and 0.29 (25%) in RPBE. In rev-vdW-DF2, all of them were too strong. RPBE's error is mostly that of NH₃ and two alkanes, which it binds too weakly or not at all. In rev-vdW-DF2, 7 differences between them of over 0.2 eV (0.61 on average) were 25% off, and 100% had the right sign. So rev-vdW-DF2 missed our pass mark (0.2 eV and 25%, with differences under 50% off and 85% right in sign). Trends between faces are barely tested. No measured case had a halogen, a precursor or a large ligand, or was on Mo or a compound."], "this_network": {"fragments": 77, "steps": {"with a saddle": 112, "with no saddle on their lowest proposed path": 1, "with an estimated top": 5}, "layers": 13}, "how_steps_are_given": "Each functional's list is the reaction energy and the barrier (electronic, in eV), and log10 of the rate constant per second at 200, 300 and 400 °C. All are for the bare face, and count from reactants that lie apart, so crowding changes them. A rate is the constant times each reactant's coverage, and a landing's is for one site at its dose's pressure. The bonds and the prefactor are rev-vdW-DF2's, and the prefactor goes with the electronic barrier at 300 °C. The lists of fastest steps rank only scissions, chosen transfers and desorption, and not additions or most other reverse steps, which may be faster.", "cycle": {"simulation": "rev-vdW-DF2's at 400 °C", "outcome": "no growth of Mo, with solid MoC favoured", "route": "A closed route for one unit of film, which doesn't run at any useful rate. It's pieced together from the commonest steps in any of that simulation's cycles, with a preference for taking up a co-reactant and for ordinary by-products.", "net": {"reaction": "Mo(CH2CHCH2)Cp(CO)2(g) + 3 H2(g) → Mo(s) + 4 C2H4(g) + 2 CO(g)", "electronic energy, and free energy at 200, 300 and 400 °C with each gas at 1 bar, in eV": {"rev-vdW-DF2": [2.43, 0.68, 0.26, -0.13], "r²SCAN+rVV10": [2.5, 0.75, 0.34, -0.06], "optB88-vdW": [2.31, 0.56, 0.14, -0.25], "RPBE": [1.42, -0.33, -0.74, -1.14]}, "agreement": "The functionals disagree on the sign at 300 °C, where they differ by up to 1.08 eV, or 292% of its mean size.", "by_other_methods": {"about": "Enthalpy at 298 K, partly from measurement. The gases and the solid's free atoms are in each method, in Gaussians, with rev-vdW-DF2's vibrations. The atoms condense by their elements' measured enthalpies of sublimation (CRC Handbook, 2000), and a compound forms from its elements in rev-vdW-DF2. It has no spin–orbit coupling, whose lowering of a heavy atom would put deposition further downhill. No rate or simulation uses it. Against the tabulated enthalpies of 12 reductions of gaseous halides and oxides by H₂, the mean absolute error was 0.46 eV (20% of the mean size) in ωB97M-V, 0.55 (23%) in ωB97M(2) and 0.35 (15%) in CCSD(T). So ωB97M-V missed our pass mark (0.5 eV and 15%). On the 26 reactions by which the slabs' methods were checked, the mean absolute error was 0.72 eV (21% of the mean size) in ωB97M-V, 0.85 (25%) in ωB97M(2) and 0.32 (9.4%) in CCSD(T). On the 3 that burn ligands, the mean absolute error was 1.68 eV (2.7% of the mean size) in ωB97M-V, 1.68 (2.7%) in ωB97M(2) and 0.32 (2.1%) in CCSD(T) (on the 1 that gave a value). No scored case had Rh or Ir.", "enthalpy_at_25_°C_eV": {"CCSD(T)": 1.22, "ωB97M-V": 0.84, "ωB97M(2)": 1.7}}}, "doses": [{"dose": "Mo(CH2CHCH2)Cp(CO)2", "sum": "Mo(CH2CHCH2)Cp(CO)2(g) → MoCp(CO)2* + 5/2 H2(g) + 3/2 C2*", "steps": [{"step": "Mo(CH2CHCH2)Cp(CO)2(g) → Mo(CH2CHCH2)Cp(CO)2*", "rev-vdW-DF2": [-5.17, 0.0, 3.7, 3.7, 3.6], "r²SCAN+rVV10": [-5.74, 0.0, 3.7, 3.7, 3.6], "optB88-vdW": [-4.85, 0.0, 3.7, 3.7, 3.6], "RPBE": [-2.33, 0.0, 3.7, 3.7, 3.6]}, {"step": "Mo(CH2CHCH2)Cp(CO)2* → Mo(CH2CHCH)Cp(CO)2* + H*", "rev-vdW-DF2": [-1.14, 0.46, 9.8, 10.5, 11.0], "r²SCAN+rVV10": [-1.17, 0.46, 9.8, 10.5, 10.9], "optB88-vdW": [-1.14, 0.51, 9.3, 10.1, 10.6], "RPBE": [-1.17, 0.54, 9.0, 9.8, 10.4], "bonds_at_the_saddle": "C–H 1.59 Å", "log10_prefactor": 14.5}, {"step": "Mo(CH2CHCH)Cp(CO)2* → MoCp(CO)2* + CH2CHCH*", "rev-vdW-DF2": [-0.57, 0.45, 8.9, 9.7, 10.3], "r²SCAN+rVV10": [-0.7, 0.42, 9.2, 10.0, 10.5], "optB88-vdW": [-0.56, 0.45, 8.9, 9.7, 10.3], "RPBE": [-0.66, 0.44, 8.9, 9.7, 10.3], "bonds_at_the_saddle": "Mo–C 3.54 Å", "log10_prefactor": 13.6}, {"step": "CH2CHCH* → CHCHCH* + H*", "rev-vdW-DF2": [-0.43, 0.39, 10.3, 10.8, 11.2], "r²SCAN+rVV10": [-0.51, 0.4, 10.2, 10.7, 11.1], "optB88-vdW": [-0.37, 0.41, 10.0, 10.6, 11.0], "RPBE": [-0.35, 0.4, 10.1, 10.7, 11.1], "bonds_at_the_saddle": "C–H 1.53 Å", "log10_prefactor": 14.2}, {"step": "CHCHCH* → C2H2* + CH*", "rev-vdW-DF2": [-1.16, 0.17, 11.2, 11.5, 11.7], "r²SCAN+rVV10": [-1.32, 0.15, 11.5, 11.8, 11.9], "optB88-vdW": [-1.18, 0.18, 11.1, 11.5, 11.7], "RPBE": [-1.22, 0.16, 11.4, 11.6, 11.9], "bonds_at_the_saddle": "C–C 1.84 Å", "log10_prefactor": 13.1}, {"step": "C2H2* → CHC* + H*", "rev-vdW-DF2": [-0.03, 1.07, 3.5, 5.3, 6.5], "r²SCAN+rVV10": [-0.08, 1.12, 3.0, 4.8, 6.1], "optB88-vdW": [-0.01, 1.1, 3.2, 5.0, 6.3], "RPBE": [0.01, 1.12, 3.0, 4.9, 6.2], "bonds_at_the_saddle": "C–H 1.69 Å", "log10_prefactor": 14.7}, {"step": "CHC* → C2* + H*", "rev-vdW-DF2": [-0.15, 1.0, 3.8, 5.5, 6.6], "r²SCAN+rVV10": [-0.21, 1.02, 3.6, 5.3, 6.5], "optB88-vdW": [-0.14, 1.05, 3.3, 5.1, 6.3], "RPBE": [-0.1, 1.05, 3.3, 5.0, 6.3], "bonds_at_the_saddle": "C–H 1.39 Å", "log10_prefactor": 14.3}, {"step": "CH* → C* + H*", "rev-vdW-DF2": [-0.01, 1.11, 2.3, 4.2, 5.5], "r²SCAN+rVV10": [-0.03, 1.18, 1.5, 3.5, 4.9], "optB88-vdW": [0.04, 1.17, 1.6, 3.6, 5.0], "RPBE": [0.16, 1.24, 0.9, 3.0, 4.5], "bonds_at_the_saddle": "C–H 1.53 Å", "log10_prefactor": 13.9}, {"step": "2 C* → C2*", "times": "1/2", "rev-vdW-DF2": [-0.13, 1.65, -4.3, -1.3, 0.9], "r²SCAN+rVV10": [-0.1, 1.72, -5.0, -1.9, 0.4], "optB88-vdW": [-0.21, 1.57, -3.5, -0.6, 1.4], "RPBE": [-0.35, 1.39, -1.5, 1.1, 2.8], "bonds_at_the_saddle": "C–C 2.06 Å", "log10_prefactor": 13.2}, {"step": "2 H* → H2*, with no saddle by assumption", "times": "5/2", "note": "Many starts of H2* fell apart as they relaxed on the learned potential PET-MAD, so the simulation lets it split and rejoin with no saddle, beside any path that has one. DFT didn't test that.", "reaction_energy_eV": {"rev-vdW-DF2": 1.01, "r²SCAN+rVV10": 1.13, "optB88-vdW": 0.99, "RPBE": 0.95}}, {"step": "H2* → H2(g)", "times": "5/2", "rev-vdW-DF2": [0.4, 0.4, 10.5, 11.1, 11.6], "r²SCAN+rVV10": [0.49, 0.49, 9.5, 10.3, 10.9], "optB88-vdW": [0.35, 0.35, 11.0, 11.6, 11.9], "RPBE": [0.21, 0.21, 12.6, 12.8, 13.0], "log10_prefactor": 14.7}]}, {"dose": "H2", "sum": "MoCp(CO)2* + 11/2 H2(g) + 3/2 C2* → Mo(s) + 4 C2H4(g) + 2 CO(g)", "steps": [{"step": "MoCp(CO)2* → Mo(CO)2* + (Cp)*", "note": "Its top is the highest of several saddles.", "rev-vdW-DF2": [0.6, 1.7, -4.0, -1.1, 1.0], "r²SCAN+rVV10": [0.62, 1.82, -5.3, -2.1, 0.1], "optB88-vdW": [0.7, 1.77, -4.7, -1.7, 0.5], "RPBE": [0.88, 2.12, -8.5, -4.8, -2.2], "bonds_at_the_saddle": "Mo–C 2.86 Å", "log10_prefactor": 13.9}, {"step": "(Cp)* → CHCHCHCHCH*", "rev-vdW-DF2": [-0.53, 0.63, 6.7, 7.8, 8.6], "r²SCAN+rVV10": [-0.61, 0.65, 6.6, 7.7, 8.5], "optB88-vdW": [-0.52, 0.66, 6.4, 7.6, 8.4], "RPBE": [-0.46, 0.69, 6.2, 7.4, 8.2], "bonds_at_the_saddle": "C–C 2.00 Å", "log10_prefactor": 13.4}, {"step": "CHCHCHCHCH* → CHCHCCHCH* + H*", "rev-vdW-DF2": [-0.44, 0.43, 10.5, 11.0, 11.4], "r²SCAN+rVV10": [-0.53, 0.4, 10.7, 11.2, 11.6], "optB88-vdW": [-0.42, 0.48, 9.9, 10.5, 11.0], "RPBE": [-0.38, 0.49, 9.8, 10.5, 10.9], "bonds_at_the_saddle": "C–H 1.54 Å", "log10_prefactor": 14.8}, {"step": "CHCHCCHCH* → CHCHCCH* + CH*", "rev-vdW-DF2": [-0.7, 0.56, 7.8, 8.7, 9.4], "r²SCAN+rVV10": [-0.83, 0.51, 8.3, 9.2, 9.8], "optB88-vdW": [-0.64, 0.67, 6.5, 7.7, 8.6], "RPBE": [-0.72, 0.61, 7.2, 8.2, 9.0], "bonds_at_the_saddle": "C–C 1.90 Å", "log10_prefactor": 13.6}, {"step": "Mo(CO)2* → Mo(CO)* + CO*", "rev-vdW-DF2": [0.5, 0.5, 8.6, 9.3, 9.9], "r²SCAN+rVV10": [0.55, 0.55, 8.2, 9.3, 9.9], "optB88-vdW": [0.44, 0.44, 9.0, 9.7, 10.2], "RPBE": [0.39, 0.39, 8.8, 9.6, 10.1], "bonds_at_the_saddle": "Mo–C 3.05 Å", "log10_prefactor": 13.7}, {"step": "CHCHCCH* → C2H2* + CHC*", "rev-vdW-DF2": [-0.95, 0.41, 8.9, 9.6, 10.1], "r²SCAN+rVV10": [-1.09, 0.4, 9.0, 9.7, 10.2], "optB88-vdW": [-0.95, 0.46, 8.4, 9.2, 9.8], "RPBE": [-0.97, 0.46, 8.4, 9.2, 9.8], "bonds_at_the_saddle": "C–C 1.85 Å", "log10_prefactor": 13.2}, {"step": "Mo(CO)* → Mo* + CO*", "rev-vdW-DF2": [0.2, 0.2, 11.1, 11.5, 11.8], "r²SCAN+rVV10": [0.17, 0.2, 10.9, 11.4, 11.7], "optB88-vdW": [0.16, 0.16, 11.9, 12.1, 12.3], "RPBE": [0.12, 0.12, 12.6, 12.9, 13.1], "bonds_at_the_saddle": "Mo–C 2.77 Å", "log10_prefactor": 13.3}, {"step": "H2(g) → H2*", "times": "11/2", "rev-vdW-DF2": [-0.4, 0.0, 5.8, 5.7, 5.7], "r²SCAN+rVV10": [-0.49, 0.0, 5.8, 5.7, 5.7], "optB88-vdW": [-0.35, 0.0, 5.8, 5.7, 5.7], "RPBE": [-0.21, 0.0, 5.8, 5.7, 5.7]}, {"step": "H2* → 2 H*, with no saddle by assumption", "times": "11/2", "note": "Many starts of H2* fell apart as they relaxed on the learned potential PET-MAD, so the simulation lets it split and rejoin with no saddle, beside any path that has one. DFT didn't test that.", "reaction_energy_eV": {"rev-vdW-DF2": -1.01, "r²SCAN+rVV10": -1.13, "optB88-vdW": -0.99, "RPBE": -0.95}}, {"step": "C2* + H* → CHC*", "times": "3/2", "rev-vdW-DF2": [0.15, 1.15, 1.3, 3.4, 4.9], "r²SCAN+rVV10": [0.21, 1.24, 0.4, 2.6, 4.2], "optB88-vdW": [0.14, 1.19, 0.9, 3.0, 4.6], "RPBE": [0.1, 1.15, 1.3, 3.4, 4.9], "bonds_at_the_saddle": "C–H 1.39 Å", "log10_prefactor": 13.5}, {"step": "CHC* + H* → C2H2*", "times": "5/2", "rev-vdW-DF2": [0.03, 1.1, 2.0, 4.1, 5.5], "r²SCAN+rVV10": [0.08, 1.2, 1.0, 3.2, 4.8], "optB88-vdW": [0.01, 1.11, 1.9, 4.0, 5.4], "RPBE": [-0.01, 1.1, 2.0, 4.1, 5.5], "bonds_at_the_saddle": "C–H 1.69 Å", "log10_prefactor": 13.8}, {"step": "CO* → CO(g)", "times": "2", "rev-vdW-DF2": [1.97, 1.97, -4.7, -1.1, 1.4], "r²SCAN+rVV10": [2.17, 2.17, -6.7, -2.8, -0.1], "optB88-vdW": [1.91, 1.91, -4.0, -0.5, 1.8], "RPBE": [1.45, 1.45, 0.9, 3.5, 5.3], "log10_prefactor": 16.2}, {"step": "2 CH* → C2H2*", "times": "1/2", "rev-vdW-DF2": [0.02, 1.09, 0.9, 3.0, 4.4], "r²SCAN+rVV10": [0.13, 1.2, -0.2, 2.1, 3.7], "optB88-vdW": [0.04, 1.1, 0.8, 2.9, 4.4], "RPBE": [0.05, 1.12, 0.7, 2.8, 4.3], "bonds_at_the_saddle": "C–C 2.02 Å", "log10_prefactor": 12.6}, {"step": "C2H2* + H* → CH2CH*", "times": "4", "rev-vdW-DF2": [1.13, 1.17, -0.2, 2.1, 3.7], "r²SCAN+rVV10": [1.24, 1.27, -1.2, 1.3, 3.0], "optB88-vdW": [1.1, 1.16, -0.1, 2.2, 3.8], "RPBE": [1.1, 1.15, 0.1, 2.3, 3.9], "bonds_at_the_saddle": "C–H 1.18 Å", "log10_prefactor": 12.4}, {"step": "CH2CH* + H* → C2H4*", "times": "4", "rev-vdW-DF2": [0.47, 0.91, 3.4, 5.1, 6.3], "r²SCAN+rVV10": [0.52, 0.99, 2.6, 4.4, 5.8], "optB88-vdW": [0.44, 0.92, 3.3, 5.1, 6.3], "RPBE": [0.41, 0.89, 3.6, 5.3, 6.5], "bonds_at_the_saddle": "C–H 1.61 Å", "log10_prefactor": 13.1}, {"step": "C2H4* → C2H4(g)", "times": "4", "rev-vdW-DF2": [1.79, 1.79, -2.3, 1.1, 3.4], "r²SCAN+rVV10": [2.04, 2.04, -4.9, -1.0, 1.6], "optB88-vdW": [1.66, 1.66, -0.9, 2.2, 4.4], "RPBE": [0.95, 0.95, 6.7, 8.5, 9.7], "log10_prefactor": 16.9}, {"step": "Mo* → Mo(s)", "reaction_energy_eV": {"rev-vdW-DF2": -1.12, "r²SCAN+rVV10": -1.18, "optB88-vdW": -1.03, "RPBE": -0.99}}]}]}, "competing_reactions": {"fastest_steps_of_each_reactant_and_ligand": {"Mo(CH2CHCH2)Cp(CO)2*": [{"step": "Mo(CH2CHCH2)Cp(CO)2* → MoCp(CO)2* + CH2CHCH2*", "note": "Its top isn't a converged saddle, but is held where a learned potential's was.", "rev-vdW-DF2": [-1.34, 0.14, 11.3, 11.6, 11.8], "r²SCAN+rVV10": [-1.46, 0.15, 11.2, 11.5, 11.7], "optB88-vdW": [-1.33, 0.1, 11.7, 11.9, 12.1], "RPBE": [-1.49, 0.12, 11.5, 11.7, 11.9], "log10_prefactor": 12.8}, {"step": "Mo(CH2CHCH2)Cp(CO)2* → Mo(CH2CHCH)Cp(CO)2* + H*", "values": "as above"}, {"step": "Mo(CH2CHCH2)Cp(CO)2* → Mo(CH2CHCH2)Cp(CO)* + CO*", "rev-vdW-DF2": [-0.02, 0.38, 8.9, 9.7, 10.2], "r²SCAN+rVV10": [-0.06, 0.42, 8.5, 9.3, 9.9], "optB88-vdW": [-0.1, 0.35, 9.3, 9.9, 10.4], "RPBE": [-0.27, 0.4, 8.7, 9.5, 10.0], "bonds_at_the_saddle": "Mo–C 2.74 Å", "log10_prefactor": 13.0}, {"step": "Mo(CH2CHCH2)Cp(CO)2* → Mo(CH2CHCH2)Cp(CO)2(g)", "rev-vdW-DF2": [5.17, 5.17, -35.8, -26.0, -19.1], "r²SCAN+rVV10": [5.74, 5.74, -41.9, -31.0, -23.4], "optB88-vdW": [4.85, 4.85, -32.4, -23.2, -16.7], "RPBE": [2.33, 2.33, -5.5, -1.0, 2.2], "log10_prefactor": 19.5}], "H2*": [{"step": "H2* → 2 H*", "rev-vdW-DF2": [-1.01, 0.07, 12.9, 12.9, 13.0], "r²SCAN+rVV10": [-1.13, 0.05, 13.0, 13.1, 13.1], "optB88-vdW": [-0.99, 0.09, 12.7, 12.8, 12.8], "RPBE": [-0.95, 0.07, 12.9, 12.9, 12.9], "bonds_at_the_saddle": "H–H 1.02 Å", "log10_prefactor": 13.5}, {"step": "H2* → H2(g)", "values": "as above"}], "CH2CHCH2*": [{"step": "CH2CHCH2* → CH2CHCH* + H*", "rev-vdW-DF2": [-0.37, 0.53, 9.2, 10.0, 10.6], "r²SCAN+rVV10": [-0.41, 0.58, 8.7, 9.6, 10.3], "optB88-vdW": [-0.37, 0.54, 9.1, 9.9, 10.5], "RPBE": [-0.35, 0.57, 8.9, 9.7, 10.4], "bonds_at_the_saddle": "C–H 1.76 Å", "log10_prefactor": 14.7}], "(Cp)*": [{"step": "(Cp)* → CHCHCHCHCH*", "values": "as above"}, {"step": "(Cp)* → cyclo[CCHCHCHCH]* + H*", "rev-vdW-DF2": [-0.31, 0.75, 6.2, 7.3, 8.2], "r²SCAN+rVV10": [-0.41, 0.75, 6.2, 7.4, 8.2], "optB88-vdW": [-0.29, 0.8, 5.7, 6.9, 7.8], "RPBE": [-0.27, 0.78, 5.9, 7.1, 8.0], "bonds_at_the_saddle": "C–H 1.51 Å", "log10_prefactor": 14.0}], "CO*": [{"step": "CO* → C* + O*", "rev-vdW-DF2": [-1.73, 0.83, 3.9, 5.4, 6.4], "r²SCAN+rVV10": [-1.88, 0.9, 3.1, 4.7, 5.8], "optB88-vdW": [-1.71, 0.82, 4.0, 5.4, 6.4], "RPBE": [-1.4, 1.03, 1.8, 3.6, 4.9], "bonds_at_the_saddle": "C–O 1.88 Å", "log10_prefactor": 12.7}, {"step": "CO* → CO(g)", "values": "as above"}]}, "the_precursor_alone": {"about": "One dose and purge of the precursor on the clean face at 400 °C, in rev-vdW-DF2's simulation.", "gases_given_off_less_taken_up_per_nm2": {"H2(g)": 4.1, "Mo(CH2CHCH2)Cp(CO)2(g)": -1.6}, "left_on_each_nm2": {"C2*": 2.4, "MoCp(CO)2*": 1.5, "C*": 0.51, "O*": 0.16}, "one_of_its_routes": "Mo(CH2CHCH2)Cp(CO)2(g) → MoCp(CO)2* + 5/2 H2(g) + 3/2 C2*", "steps": [{"step": "Mo(CH2CHCH2)Cp(CO)2(g) → Mo(CH2CHCH2)Cp(CO)2*", "values": "as above"}, {"step": "Mo(CH2CHCH2)Cp(CO)2* → MoCp(CO)2* + CH2CHCH2*", "values": "as above"}, {"step": "CH2CHCH2* → CH2CHCH* + H*", "values": "as above"}, {"step": "CH2CHCH* → CHCHCH* + H*", "values": "as above"}, {"step": "CHCHCH* → C2H2* + CH*", "values": "as above"}, {"step": "C2H2* → CHC* + H*", "values": "as above"}, {"step": "CHC* → C2* + H*", "values": "as above"}, {"step": "CH* → C* + H*", "values": "as above"}, {"step": "2 C* → C2*", "times": "1/2", "values": "as above"}, {"step": "2 H* → H2*, with no saddle by assumption", "times": "5/2", "values": "as above"}, {"step": "H2* → H2(g)", "times": "5/2", "values": "as above"}]}, "by_thermodynamics": {"about": "Each reactant's most favourable overall reaction by itself or with the film, whatever its rate, among the calculated solids and this network's gases, by rev-vdW-DF2's free energy at 300 °C.", "Mo(CH2CHCH2)Cp(CO)2": {"reaction": "20 Mo(s) + Mo(CH2CHCH2)Cp(CO)2(g) → 10 Mo2C(s) + MoO2(s) + 5 H2(g)", "electronic energy, and free energy at 200, 300 and 400 °C with each gas at 1 bar, in eV": {"rev-vdW-DF2": [-9.21, -12.23, -12.58, -12.96], "r²SCAN+rVV10": [-8.45, -11.48, -11.83, -12.21], "optB88-vdW": [-8.87, -11.89, -12.24, -12.62], "RPBE": [-5.31, -8.34, -8.69, -9.06]}, "agreement": "The functionals agree on the sign at 300 °C, where they differ by up to 3.89 eV, or 34% of its mean size."}, "H2": "none"}, "decomposition_in_the_gas": {"method": "Single points in Gaussian bases in our DFT code, on PBE0-D3(BJ) structures, for the single steps that a search with the learned potential OrbMol-v2 found likeliest. Saddles have transition-state theory's rates, and bonds that break without one a ceiling, from rejoining at every collision. The rates are for 10 Pa of the vapour in 100 Pa of N2, and are forward ones alone, so less is lost where the products rejoin. Surfaces, chains and routes of several steps aren't counted, and can be far faster. Against 5 measured rates of silanes' and aluminium alkyls' eliminations at high pressure, the rates were off by a mean factor of 18.1 in ωB97M-V, 19.8 in PBE0-D3(BJ) and 86.0 in r²SCAN-D4. As free-energy barriers, in ωB97M-V, 8 differences between them of over 0.2 eV (0.68 on average) were 29% off, and 100% had the right sign. So ωB97M-V missed our pass mark (tenfold, with differences under 50% off and 85% right in sign). No transition metal's rate was checked, nor the slowing at low pressure. These rates aren't in the simulation.", "Mo(CH2CHCH2)Cp(CO)2": {"fastest_at_400_°C": "Mo(CH2CHCH2)Cp(CO)2 → Mo(CH2CHCH2)Cp(CO) + CO", "log10 of a ceiling on the calculated channels' forward rate per second at 200, 300 and 400 °C": {"ωB97M-V": [-2.1, 1.5, 4.0], "PBE0-D3(BJ)": [-6.0, -1.7, 1.3], "r²SCAN-D4": [-6.8, -2.4, 0.7], "ωB97M(2)": [-4.1, -0.2, 2.6], "CCSD(T)": [-3.4, 0.4, 3.1]}}, "H2": {"fastest_at_400_°C": "H2 → 2 H", "log10 of a ceiling on the calculated channels' forward rate per second at 200, 300 and 400 °C": {"ωB97M-V": [-39.8, -31.6, -25.8], "PBE0-D3(BJ)": [-38.0, -30.1, -24.5], "r²SCAN-D4": [-39.4, -31.3, -25.6], "ωB97M(2)": [-39.8, -31.6, -25.8], "CCSD(T)": [-40.2, -31.9, -26.1]}}}}, "simulated_growth": {"about": "Simulated every 25 °C. Growth is the metal's atoms a nm² in the last cycle, and counts from 0.15. It's unlimited, as in chemical vapour deposition, if it's over 30 or if a dose of the precursor by itself still deposits over a quarter as much after 200 to 1,900 s of it, on the shared steps, which lack any traps or routes that this cycle's add. That deposit may then still be changing, by tenfold or more. What one reactant deposits otherwise is named at about that share, and etching is a net loss of the metal. Such rates assume an endless supply of gas. Self-limited growth needn't be saturated, since the cycle may clear the residues that stop a reactant by itself. A window is where growth is self-limited, the metal's share of the deposit is within 9 at.% of the film's, the precursor doesn't go on depositing with its residues, and no foreign solid is named. One is named only if it's favoured at the end of every dose (in unlimited growth, of the precursor's), among the elements and the incomplete set of compounds, nearly all binary, that were calculated. The face also has to hold over one atom a nm² of each of its foreign elements, even if only in whole ligands, so a solid may be favoured within a window too. Of several, the one that gains most for each of its atoms is named, though another may be more stable. All four functionals put every checked deposition from a halide, a carbonyl or RuO4 too far uphill, by about half of its enthalpy's mean size, so a lack of growth, or etching, may be false even where they agree.", "doubt": "As the precursor lands, a ligand already lets go of much of its hold on the metal, so its binding includes that, and its first barriers aren't those of the whole molecule. Whether a search finds such a form is partly chance, and can make similar precursors' binding differ by over 2 eV. The precursor's carbon has no sink in the model's main runs, so any that stays shuts the face, and limits the growth by assumption. A lack of deposition by the precursor alone, or a window's upper end, is therefore no sign that it's stable. In the other limit, if its carbon can also become graphite with no barrier, which may be too easy, the precursor alone first goes on depositing at 525 °C in rev-vdW-DF2. Only bare C atoms and chains become graphite, so any other fragments can jam the face, and delay that by over 100 K.", "rev-vdW-DF2": {"outcomes": {"50 to 75 °C": "no growth of Mo, with solid C favoured", "100 to 250 °C": "no growth of Mo, with solid MoC favoured", "275 to 300 °C": "no growth of Mo, with solid C favoured", "325 to 400 °C": "no growth of Mo, with solid MoC favoured", "425 to 500 °C": "no growth of Mo, with solid C favoured", "525 to 650 °C": "no growth of Mo, with solid MoC favoured"}, "°C": [100, 150, 200, 250, 300, 350, 400], "Mo in a cycle": [0, 0, 0, 0, 0, 0.0081, 0.011], "Mo from the precursor alone, with no sink for its carbon": [0, 0, 0, 0, 0, 0, 0], "Mo from the precursor alone, if its residues can form solids, and its carbon graphite, with no barrier": [0, 0, 0, 0, 0, 0, 0], "C left in broken ligands by its first dose": [4.9, 4.8, 4.7, 4.7, 4.8, 4.8, 5.2], "at_400_°C_where_the_cycles_give_no_growth": {"left_on_each_nm2": {"C2*": 6.6, "C*": 0.87, "O*": 0.087}, "most_limiting_step": "CH2CH* + H* → C2H4*, in the dose and purge of H2. Its barrier on the bare face is 0.91 eV. Made ten times faster both ways, it raises the growth a few cycles later from 0.011 to 0.082, the most of 17 tried that pile up no residue. Over the last 20 of 200 more cycles the mean growth is 0.082 with that haste, and 0.011 without."}}, "r²SCAN+rVV10": {"outcomes": {"50 to 100 °C": "no growth of Mo, with solid C favoured", "125 to 650 °C": "no growth of Mo, with solid MoC favoured"}, "°C": [100, 150, 200, 250, 300, 350, 400], "Mo in a cycle": [0, 0, 0, 0, 0, 0.018, 0.025], "Mo from the precursor alone, with no sink for its carbon": [0, 0, 0, 0, 0, 0, 0], "Mo from the precursor alone, if its residues can form solids, and its carbon graphite, with no barrier": [0, 0, 0, 0, 0, 0, 0], "C left in broken ligands by its first dose": [4.9, 4.8, 4.7, 4.7, 4.7, 4.8, 4.9], "at_400_°C_where_the_cycles_give_no_growth": {"left_on_each_nm2": {"C2*": 6.5, "C*": 0.69, "O*": 0.3}, "most_limiting_step": "CH2CH* + H* → C2H4*, in the dose and purge of H2. Its barrier on the bare face is 0.99 eV. Made ten times faster both ways, it raises the growth a few cycles later from 0.025 to 0.13, the most of 18 tried that pile up no residue. Over the last 20 of 200 more cycles the mean growth is 0.12 with that haste, and 0.025 without."}}, "optB88-vdW": {"outcomes": {"50 to 100 °C": "no growth of Mo, with solid C favoured", "125 to 175 °C": "no growth of Mo, with solid MoC favoured", "200 to 600 °C": "no growth of Mo, with solid C favoured", "625 to 650 °C": "self-limited growth, with solid MoC favoured"}, "°C": [100, 150, 200, 250, 300, 350, 400], "Mo in a cycle": [0, 0, 0, 0, 0, 0, 0], "Mo from the precursor alone, with no sink for its carbon": [0, 0, 0, 0, 0, 0, 0], "Mo from the precursor alone, if its residues can form solids, and its carbon graphite, with no barrier": [0, 0, 0, 0, 0, 0, 0], "C left in broken ligands by its first dose": [4.9, 4.7, 4.7, 4.7, 4.8, 4.9, 5.4], "at_400_°C_where_the_cycles_give_no_growth": {"left_on_each_nm2": {"C2*": 6.5, "C*": 1.0}, "most_limiting_step": "CH2CH* + H* → C2H4*, in the dose and purge of H2. Its barrier on the bare face is 0.92 eV. Made ten times faster both ways, it raises the growth a few cycles later from 0.0041 to 0.03, the most of 23 tried that pile up no residue. Over the last 20 of 200 more cycles the mean growth is 0.03 with that haste, and 0.0039 without."}}, "RPBE": {"outcomes": {"50 to 450 °C": "no growth of Mo, with solid C favoured", "475 °C": "no growth of Mo, with solid Mo2C favoured", "500 to 650 °C": "self-limited growth, with solid Mo2C favoured"}, "°C": [100, 150, 200, 250, 300, 350, 400], "Mo in a cycle": [0, 0, 0, 0, 0, 0.017, 0.061], "Mo from the precursor alone, with no sink for its carbon": [0, 0, 0, 0, 0, 0, 0], "Mo from the precursor alone, if its residues can form solids, and its carbon graphite, with no barrier": [0, 0, 0, 0, 0, 2.4, 21], "C left in broken ligands by its first dose": [4.5, 4.5, 4.5, 4.5, 4.6, 5.3, 8.5], "at_400_°C_where_the_cycles_give_no_growth": {"left_on_each_nm2": {"C2*": 5.2, "C*": 0.98, "O*": 0.15}, "most_limiting_step": "C2H2* → C2H2(g), in the dose and purge of H2. Its barrier on the bare face is 3.41 eV. Made ten times faster both ways, it raises the growth a few cycles later from 0.061 to 0.15, the most of 29 tried that pile up no residue. Over the last 20 of 200 more cycles the mean growth is 0.15 with that haste, and 0.062 without."}}, "rev-vdW-DF2, if every adsorbate crowds every other": {"50 to 100 °C": "no growth of Mo, with solid MoC favoured", "125 to 150 °C": "no growth of Mo, with solid C favoured", "175 to 275 °C": "no growth of Mo, with solid MoC favoured", "300 to 325 °C": "no growth of Mo, with solid C favoured", "350 to 400 °C": "no growth of Mo, with solid MoC favoured", "425 to 525 °C": "no growth of Mo, with solid C favoured", "550 to 650 °C": "no growth of Mo, with solid MoC favoured"}}, "one_simulated_cycle": {"about": "Cycle 100 of rev-vdW-DF2's simulation at 400 °C, on each nm². Only the largest amounts are given.", "doses": [{"dose": "Mo(CH2CHCH2)Cp(CO)2", "gases_given_off_less_taken_up": {"H2(g)": 0.027, "Mo(CH2CHCH2)Cp(CO)2(g)": -0.011}, "left_after_its_purge": {"C2*": 6.6, "C*": 0.85, "O*": 0.087}}, {"dose": "H2", "gases_given_off_less_taken_up": {"H2(g)": -0.058, "C2H4(g)": 0.041, "CO(g)": 0.022}, "left_after_its_purge": {"C2*": 6.6, "C*": 0.87, "O*": 0.087}}]}, "simulated_window_up_to_400_°C": {"rev-vdW-DF2": "none", "r²SCAN+rVV10": "none", "optB88-vdW": "none", "RPBE": "none", "agreement": "No functional has one.", "rev-vdW-DF2, if every adsorbate crowds every other": "none"}}